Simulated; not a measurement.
{"formula": "C14H17ClN2", "space_group": "P-1", "property": "relaxed structure and formation energy", "method": {"name": "r²SCAN+rVV10", "program": "dft", "known_error": "On molecular and organic crystals with hydrogen in our tests, none with a Hubbard U, it put 14 formation energies 0.1 eV per atom below their measured enthalpies, and made volumes 5% too small, on average. Its competing phases and elements may have used any of our builds. Put on one zero, their energies agreed within 0.13 meV per atom in nine of ten, but about one magnetic run in fifty ended in another state."}, "notes": ["The hull is built from a list of measured and predicted phases of these elements, in the same method. Most of those were relaxed by a learned potential and then loosely by DFT, which in a few left the potential's cell as it was.", "The formation energy leaves out zero-point energy, which matters with so much hydrogen, and in our tests those of compounds rich in N–H bonds lay 0.06 to 0.19 eV per atom below their measured enthalpies.", "The cohesive energy is relative to free atoms, and not to free molecules.", "An organic compound can lie far above the hull and still keep, since its bonds change only over high barriers.", "The groups are judged by their atoms' distances, and leave out bonds to metals.", "A label such as C1 counts that element's sites, in the structure's order.", "The formation energy is relative to graphite, H₂ molecules, N₂ molecules and Cl₂ molecules.", "Our list of phases has no other structure of this formula, so none was compared.", "In a crystal of molecules, the gap in r²SCAN+rVV10 was typically 35 to 45% narrower than by G₀W₀ in our tests."], "values": {"formation_energy_eV_per_atom": -0.085, "energy_above_hull_meV_per_atom": 177, "cohesive_energy_eV_per_atom": 4.75, "band_gap_eV": 4.06, "gap_is_direct": false, "least_direct_gap_eV": 4.15, "density_g_per_cm3": 1.36, "volume_Å3_per_atom": 8.91, "magnetic_order": "none", "covalent_groups_of_non_metals_per_formula_unit": {"C14H17N2": 1}, "dimensions_of_bonding": 0, "is_polar": false, "nearest_neighbours_Å": {"H–N": 1.05, "C–H": 1.08, "C–C": 1.39, "N–N": 1.45, "H–Cl": 2.06}, "neighbours": {"C1, C5, C6, C7, C8, C9, C10, C11, C13 and C14": "1 H at 1.08 to 1.09 Å and 2 C at 1.39 to 1.40 Å (C–C–C 120 to 121°)", "C2 and C12": "2 H at 1.09 to 1.10 Å (108 to 109° apart), 1 N at 1.47 to 1.48 Å and 1 C at 1.50 to 1.51 Å (N–C–C 111 to 116°)", "C3 and C4": "3 C at 1.39 to 1.51 Å", "H1, H8 and H12": "1 N at 1.05 Å, facing 1 Cl at 2.06 to 2.18 Å (N–H···Cl 159 to 171°)", "H2, H3, H4, H5, H6, H7, H9, H10, H11, H13, H14, H15, H16 and H17": "1 C at 1.08 to 1.10 Å", "N1": "3 H at 1.05 Å and 1 N at 1.45 Å", "N2": "1 N at 1.45 Å and 2 C at 1.47 and 1.48 Å", "Cl": "2 H at 2.06 and 2.12 Å (97° apart)"}, "lowest_mixture_of_other_formulas": [{"formula": "CH4", "space_group": "I-43m", "share_of_atoms": 0.368, "formation_energy_eV_per_atom": -0.258, "structure_is_from": "the Materials Project"}, {"formula": "C", "share_of_atoms": 0.338}, {"formula": "NH4Cl", "space_group": "P-43m", "share_of_atoms": 0.176, "formation_energy_eV_per_atom": -0.706, "structure_is_from": "the Materials Project"}, {"formula": "NH3", "space_group": "P2_13", "share_of_atoms": 0.118, "formation_energy_eV_per_atom": -0.365, "structure_is_from": "the Materials Project"}], "energy_above_that_mixture_meV_per_atom": 177}, "structure": {"cell": {"a": 5.611, "b": 9.736, "c": 11.636, "alpha": 77.73, "beta": 78.07, "gamma": 83.34}, "sites": [["C", "2i", 0.0386, 0.3478, 0.3783], ["C", "2i", 0.0496, 0.1483, 0.1024], ["C", "2i", 0.0522, 0.2156, 0.3479], ["C", "2i", 0.0597, 0.1762, 0.9694], ["C", "2i", 0.0781, 0.2225, 0.7224], ["C", "2i", 0.1419, 0.8699, 0.6041], ["C", "2i", 0.1325, 0.7359, 0.2028], ["C", "2i", 0.1409, 0.7588, 0.0797], ["C", "2i", 0.1669, 0.6054, 0.5467], ["C", "2i", 0.2707, 0.1354, 0.8936], ["C", "2i", 0.2797, 0.1586, 0.7711], ["C", "2i", 0.2689, 0.17, 0.2602], ["C", "2i", 0.3458, 0.8235, 0.5278], ["C", "2i", 0.359, 0.6908, 0.4992], ["H", "2i", 0.0367, 0.4029, 0.1367], ["H", "2i", 0.0782, 0.0351, 0.1363], ["H", "2i", 0.0843, 0.2403, 0.6265], ["H", "2i", 0.1307, 0.8151, 0.852], ["H", "2i", 0.1313, 0.9734, 0.6266], ["H", "2i", 0.1902, 0.4144, 0.3423], ["H", "2i", 0.1774, 0.5019, 0.5251], ["H", "2i", 0.2411, 0.3953, 0.008], ["H", "2i", 0.2908, 0.6847, 0.2389], ["H", "2i", 0.3054, 0.7267, 0.0211], ["H", "2i", 0.2989, 0.0553, 0.2764], ["H", "2i", 0.3475, 0.4076, 0.1283], ["H", "2i", 0.4289, 0.0864, 0.9309], ["H", "2i", 0.4455, 0.1278, 0.7131], ["H", "2i", 0.4336, 0.2136, 0.2692], ["H", "2i", 0.4965, 0.8902, 0.4912], ["H", "2i", 0.5165, 0.6544, 0.439], ["N", "2i", 0.2115, 0.3634, 0.1011], ["N", "2i", 0.2486, 0.2116, 0.1325], ["Cl", "2i", 0.3485, 0.5209, 0.8362]], "relaxed_in": "r²SCAN+rVV10", "before_relaxation": {"source": "a measured one from the Crystallography Open Database", "space_group": "P-1", "cell": {"a": 5.616, "b": 9.98, "c": 11.73, "alpha": 79.53, "beta": 78.51, "gamma": 83.55}, "sites": [["C", "2i", 0.0362, 0.3511, 0.3754], ["C", "2i", 0.0565, 0.1514, 0.0998], ["C", "2i", 0.0607, 0.2219, 0.3436], ["C", "2i", 0.0634, 0.1755, 0.9687], ["C", "2i", 0.0753, 0.2173, 0.7252], ["C", "2i", 0.1219, 0.8662, 0.6078], ["C", "2i", 0.1301, 0.7389, 0.2], ["C", "2i", 0.1359, 0.7601, 0.0789], ["C", "2i", 0.1703, 0.6077, 0.5477], ["C", "2i", 0.2697, 0.1325, 0.8922], ["C", "2i", 0.2761, 0.1535, 0.772], ["C", "2i", 0.2797, 0.181, 0.2546], ["C", "2i", 0.3266, 0.8253, 0.5299], ["C", "2i", 0.3508, 0.6958, 0.5], ["H", "2i", 0.056, 0.396, 0.133], ["H", "2i", 0.0721, 0.0519, 0.1291], ["H", "2i", 0.0793, 0.2307, 0.6426], ["H", "2i", 0.1021, 0.8107, 0.8601], ["H", "2i", 0.1066, 0.9551, 0.628], ["H", "2i", 0.1611, 0.4116, 0.3444], ["H", "2i", 0.1871, 0.5185, 0.5279], ["H", "2i", 0.236, 0.391, 0.014], ["H", "2i", 0.2673, 0.6944, 0.2313], ["H", "2i", 0.2779, 0.7302, 0.0281], ["H", "2i", 0.3157, 0.0809, 0.2729], ["H", "2i", 0.333, 0.405, 0.121], ["H", "2i", 0.4075, 0.0883, 0.9231], ["H", "2i", 0.4183, 0.1241, 0.721], ["H", "2i", 0.4218, 0.2246, 0.2654], ["H", "2i", 0.45, 0.8863, 0.4971], ["H", "2i", 0.4908, 0.6676, 0.4471], ["N", "2i", 0.213, 0.364, 0.099], ["N", "2i", 0.2565, 0.2166, 0.1285], ["Cl", "2i", 0.3451, 0.5171, 0.8399]]}}, "measured": ["Measured at 100 K: a = 5.616 Å, b = 9.980 Å, c = 11.730 Å, α = 79.53°, β = 78.51° and γ = 83.55° (Tayamon et al., Acta Crystallographica E, 2013; COD 2237485). The relaxed volume is 4.0% smaller. In the measured cell, the relaxed fractional coordinates put every atom but H within 0.14 Å of its measured place, and every H within 0.28 Å. A measured place of H is often rough, above all where it was found with X-rays, which hardly see H and put it too near the atom that it is bonded to."], "notes_on_the_results": {"notes": ["DFT reaches this structure both by itself and after a learned potential has taken the relaxation's first steps. No distortion of lower symmetry was looked for, except any that an order of spins or orbitals brings, so the crystal may be unstable against one.", "The strongest bonds, judged by their lengths, form separate C₁₄H₁₇N₂ groups and single Cl atoms, and the shortest contact between those is H–Cl at 2.06 Å. Between atoms other than H it is N–Cl at 3.10 Å.", "No moments survive from a start with parallel spins.", "The band gap is indirect, from the zone-boundary point k = (0.5, 0.5, 0) to Γ. The least direct gap lies at Γ. Here k is in the reciprocal axes of the conventional cell."]}, "run_times": {"relaxation_and_ground_state": ["The learned potential PET-MAD, first guess at the structure, which DFT may not use (68 atoms): 62 s on 4 vCPUs (AMD EPYC).", "r²SCAN+rVV10 single point, 2 runs (68 atoms, 16 k-points, spin-polarised): 10 to 11 s each on 16 vCPUs (AMD EPYC).", "r²SCAN+rVV10 relaxation, 5 runs (68 atoms): from 9 s (16 k-points, 2 steps) to 29 s (72 k-points, 2 steps) on 16 vCPUs (AMD EPYC), summing to 91 s.", "r²SCAN+rVV10 single point with band energies, 2 runs (68 atoms, 16 k-points): 15 s (bands at 29 k-points) and 26 s (bands at 80 k-points) on 16 vCPUs.", "Together these used 45 vCPU-minutes."]}}